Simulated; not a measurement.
{"formula": "Ti2InC", "space_group": "P6_3/mmc", "property": "the elastic constants, and the bulk, shear and Young's moduli", "method": {"name": "small strains, starting from the crystal as relaxed in vdW-DF-cx", "program": "VASP 6.6.1", "run_in": "vdW-DF-cx", "as_run": ["VASP strained the relaxed crystal, in vdW-DF-cx."], "in_general": "The cell is strained slightly along each independent direction, its atoms are relaxed, and the elastic constants are read from the stresses, in the ground state's own method and magnetic order. The moduli are Hill's means for a dense polycrystal at 0 K. They say how a perfect crystal gives at first, and nothing of when it yields or breaks. Our DFT code, VASP or ABINIT gives the forces and stresses, and our own scripts fit the constants to them. Outside our DFT code they also relax the atoms, and they correct VASP's stress for its cutoff."}, "notes": ["VASP strained the relaxed crystal, in vdW-DF-cx."], "values": {"bulk_modulus_in_GPa": 139, "shear_modulus_in_GPa": 104, "Young's_modulus_in_GPa": 251}, "structure": {"cell": {"a": 3.115, "c": 14.027}, "sites": [["Ti", "4f", "1/3", "2/3", 0.579], ["In", "2c", "1/3", "2/3", 0.25], ["C", "2a", 0, 0, 0]], "relaxed_in": "vdW-DF-cx", "starting_structure": "a calculated one from the Materials Project"}, "notes_on_the_results": {"notes": ["Elastic constants in GPa (atoms relaxed under strains of about 2%, x along a and y in the plane of a and b): C₁₁ = 301, C₁₂ = 72.1, C₁₃ = 61.4, C₃₃ = 263, C₄₄ = 93.4.", "A polycrystal, by Hill's mean: bulk modulus 139 GPa, shear modulus 104 GPa, Young's modulus 251 GPa, Poisson's ratio 0.20."]}, "run_times": {"this_calculation": ["The learned potential PET-OMat, finite-difference Hessian to precondition DFT's relaxation, 4 runs (8 atoms): 10 to 11 s each on 4 vCPUs (AMD EPYC), summing to 42 s.", "VASP, vdW-DF-cx relaxation in a fixed cell for the elastic constants, 4 runs (8 atoms, 2,420 k-points): from 7.7 min (2 steps) to 64 min (3 steps) on 16 vCPUs, summing to 2.0 h.", "Together these used 32 vCPU-hours."]}}